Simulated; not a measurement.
{"formula": "TiV2Se6", "space_group": "C2/m", "property": "relaxed structure and formation energy", "method": {"name": "r²SCAN+rVV10", "program": "dft", "known_error": "On layered crystals in our tests, it missed measured formation enthalpies by 0.08 eV per atom and volumes by 1.9% on average. Its competing phases and elements may have used any of our builds. Put on one zero, their energies agreed within 0.13 meV per atom in nine of ten, but about one magnetic run in fifty ended in another state."}, "notes": ["A learned potential took the relaxation's first steps, and DFT finished it. No distortion of lower symmetry was looked for, except any that an order of spins or orbitals brings, so the crystal may be unstable against one.", "The hull is built from a list of measured and predicted phases of these elements, in the same method. Most of those were relaxed by a learned potential and then loosely by DFT, which in a few left the potential's cell as it was.", "In our tests the cohesive energies of 22 transition metals missed by 0.4 eV per atom on average, and a compound carries its elements' errors in proportion.", "The states at the Fermi level are averaged over about 0.1 eV.", "A label such as Se1 counts that element's sites, in the structure's order.", "The formation energy is relative to ω-Ti (lower in r²SCAN+rVV10 than its usual form), bcc V and trigonal Se.", "Our list of phases has no other structure of this formula, so none was compared.", "Without a U, r²SCAN+rVV10 can turn an insulating sulfide or selenide with moments into a metal, as r²SCAN did GaV₄S₈ in our tests, though most such metals had no gap in HSE06 either.", "r²SCAN+rVV10 can give a metal moments that are too large, or that the real one lacks, and can choose the wrong order."], "caution": "Some of these results are doubtful; see the notes after them.", "structure": {"cell": {"a": 16.113, "b": 3.425, "c": 7.45, "beta": 109.75}, "sites": [["Ti", "2a", 0, 0, 0], ["V", "4i", 0.3269, 0, 0.6583], ["Se", "4i", 0.167, 0, 0.0923], ["Se", "4i", 0.1664, 0, 0.5814], ["Se", "4i", 0.4959, 0, 0.7489]], "relaxed_in": "r²SCAN+rVV10", "before_relaxation": {"source": "a calculated one from the Alexandria database", "space_group": "C2/m", "cell": {"a": 17.02, "b": 3.409, "c": 7.978, "beta": 114.77}, "sites": [["Ti", "2a", 0, 0, 0], ["V", "4i", 0.3273, 0, 0.6574], ["Se", "4i", 0.1639, 0, 0.1029], ["Se", "4i", 0.1705, 0, 0.5712], ["Se", "4i", 0.4921, 0, 0.7578]]}}, "values": {"formation_energy_eV_per_atom": -0.991, "energy_above_hull_meV_per_atom": 15, "cohesive_energy_eV_per_atom": 4.44, "band_gap_eV": 0.0, "states_at_fermi_level_per_eV_per_atom": 0.25, "unenhanced_sommerfeld_coefficient_mJ_per_K2_per_mol_of_atoms": 0.6, "density_g_per_cm3": 5.35, "volume_Å3_per_atom": 21.5, "magnetic_order": "ferromagnetic", "kind_of_order_is_decided_in_this_method": false, "net_moment_μB_per_formula_unit": 2.26, "dimensions_of_bonding": 2, "is_polar": false, "nearest_neighbours_Å": {"V–Se": 2.45, "Ti–Se": 2.52}, "neighbours": {"Ti": "6 Se (4 at 2.52 and 2 at 2.54 Å) [TiSe₆ octahedron, angles 86 to 94°]", "V": "6 Se (1 at 2.45, 4 at 2.50 and 1 at 2.58 Å) and 2 V at 3.27 Å [VSe₆ octahedron, angles 84 to 97°]", "Se1": "2 V at 2.50 Å and 1 Ti at 2.54 Å", "Se2": "3 V (1 at 2.45 and 2 at 2.50 Å)", "Se3": "2 Ti at 2.52 Å and 1 V at 2.58 Å"}, "shortest_distances_of_other_pairs_Å": {"Ti–Ti": 3.43, "Ti–V": 3.52}, "lowest_mixture_of_other_formulas": [{"formula": "V5Se8", "space_group": "C2/m", "share_of_atoms": 0.498, "formation_energy_eV_per_atom": -0.987, "structure_is_from": "the Materials Project"}, {"formula": "TiSe2", "space_group": "P-3m1", "share_of_atoms": 0.333, "formation_energy_eV_per_atom": -1.304, "structure_is_from": "the Materials Project"}, {"formula": "V2Se9", "space_group": "C2/c", "share_of_atoms": 0.169, "formation_energy_eV_per_atom": -0.471, "structure_is_from": "the Materials Project"}], "energy_above_that_mixture_meV_per_atom": 15}, "notes_on_the_results": {"notes": ["Through its 6 Se, Ti shares edges with 2 Ti and 4 V. Through its 6 Se, V shares edges with 2 Ti and 4 V.", "The strongest bonds, judged by their lengths, form layers, and the shortest contact between those is Se–Se at 3.75 Å.", "The magnetic order is undecided, since the lowest states are too close to rank with confidence.", "Its electrons could fill whole bands, but these overlap the next by at least 0.70 eV."]}, "run_times": {"relaxation_and_ground_state": ["The learned potential PET-OMat, first guess at the structure, which DFT may not use (9 atoms): 10 s on 4 vCPUs (AMD EPYC).", "r²SCAN+rVV10 single point (9 atoms, 40 k-points, spin-polarised): 14 s on 4 vCPUs (AMD EPYC).", "r²SCAN+rVV10 single point, 23 runs (light settings): from 8 s (9 atoms, 240 k-points) to 2.3 min (36 atoms, 60 k-points, spin-polarised) on 16 vCPUs (AMD EPYC), summing to 12 min.", "r²SCAN+rVV10 relaxation, 6 runs (spin-polarised): from 13 s (9 atoms, 192 k-points, 2 steps) to 5.8 min (36 atoms, 60 k-points, 9 steps) on 16 vCPUs (AMD EPYC), summing to 12 min.", "r²SCAN+rVV10 single point with band energies, 3 runs (9 atoms, 450 k-points, spin-polarised): from 15 s (bands at 41 k-points) to 40 s (bands at 386 k-points) on 16 vCPUs (AMD EPYC), summing to 78 s.", "Together these used 6.8 vCPU-hours."]}}